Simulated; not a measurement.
{"formula": "CoAs2", "space_group": "P2_1/c", "property": "refractive index and optical absorption", "method": {"name": "r²SCAN by independent particles, moved to HSE06's gap, without excitons, local fields, phonons or spin–orbit coupling", "program": "dft", "known_error": "In our tests on 54 crystals with direct gaps over 1.2 eV, it missed the refractive index measured below the gap by 3% on average, while Abbe numbers were about a quarter too high, and absorption near the edge was often only half the measured."}, "notes": ["The onsets share the error of HSE06's gap. In our tests on eight compounds of Cr, Fe, Co or Ni without moments, HSE06's gap was always wider than the measured one, by 0.5 to 2.3 eV, about as much as it lay above plain r²SCAN's.", "Coordinates of k are in the reciprocal axes of the conventional cell."], "caution": "Some of these results are doubtful; see the notes after them.", "values": {"refractive_index_at_long_wavelengths": 5.13, "electronic_permittivity": 26.3, "refractive_index_at_589_nm": 5.06, "refractive_index_at_589_nm_by_polarisation": {"at 53° from a": 4.71, "along b": 5.14, "at 27° from c": 5.32}, "birefringence_at_long_wavelengths": 0.216, "birefringence_at_589_nm": 0.61, "abbe_number": null, "onset_of_direct_absorption_at_1_per_μm_eV": 0.81, "onset_above_band_gap_eV": 0.53, "onset_of_direct_absorption_at_10_per_μm_eV": 0.99, "direct_absorption_at_589_nm_per_μm": 34, "efficiency_of_an_ideal_solar_cell_0.5_μm_thick_by_direct_absorption_percent": 3.2}, "structure": {"cell": {"a": 5.886, "b": 5.848, "c": 5.937, "beta": 115.78}, "sites": [["Co", "4e", 0.2286, 0.0012, 0.2157], ["As", "4e", 0.1571, 0.1344, 0.8259], ["As", "4e", 0.346, 0.6324, 0.1335]], "relaxed_in": "r²SCAN", "starting_structure": "a measured one from the Crystallography Open Database"}, "ground_state": {"method": "r²SCAN", "program": "dft", "energy_above_hull_meV_per_atom": 0, "magnetic_order": "none"}, "notes_on_the_results": {"notes": ["Every transition is moved up by 0.10 eV, which makes the least direct gap 0.40 eV, as in HSE06. The band gap in HSE06 is 0.28 eV, and without phonons nothing is absorbed between the two.", "The transition across r²SCAN's least direct gap, at the zone-boundary point k = (0.5, 0, 0), is forbidden or nearly so: its Kane energy 2|p|²/m is under 0.01 eV. The first transition at that point whose mean Kane energy is 1 eV or more lies 1.03 eV higher.", "Direct absorption that is under 1 per μm, but can still matter in a thick piece, begins at the least direct gap of 0.40 eV.", "Some polarisation reaches 1 per μm at 0.79 eV, and at 0.90 eV all of them do, a spread of 0.11 eV.", "Up to 7 eV, the mean ε₂, smoothed, has a peak of 33 at 3.0 eV.", "Light of 589 nm lies above the direct gap, so the index there is the real part of a complex one, which we haven't tested and which can change fast with the wavelength. The mean index rises by 0.2597 from 656 to 486 nm, for an Abbe number of 15.7, which doesn't count, since the crystal absorbs at or near those wavelengths.", "Sunlight (AM1.5G) offers 69.0 mA/cm² above the band gap of 0.28 eV, of which a film 500 nm thick on a mirror, with no reflection at its front, absorbs 55.6. With only the radiative loss of a perfect absorber with that gap, a film's efficiency would be 3.2%.", "If this gap lies between the filled and the empty d levels of Co, HSE06 may overstate it, since in pyrite it sets such levels over 1 eV farther apart than GW does (Zhang and Jiang, 2021, Front. Chem. 9, 747972). The onsets would then be too high, and the index too low.", "The remaining notes are on the crystal's structure and ground state.", "In r²SCAN, a gap as narrow as this crystal's is often half the real one, or less."]}, "run_times": {"this_property": ["HSE06 single point with band energies, 2 runs (12 atoms, 96 k-points): 2.1 min (bands at 7 k-points) and 4.0 min (bands at 5 k-points) on 16 vCPUs.", "r²SCAN single point with independent-particle optics, 2 runs (12 atoms, 180 k-points): 47 s (1 k-point for the optics, 35 empty bands) and 34 min (59 empty bands) on 4 vCPUs (Intel Xeon).", "Together these used 4.0 vCPU-hours."]}}